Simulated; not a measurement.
{"formula": "Ag3(SeO4)F", "space_group": "P-43m", "property": "dielectric response", "method": {"name": "r²SCAN perturbation theory, at 0 K", "program": "dft", "known_error": "In our tests against measurements, in r²SCAN, electronic permittivities under 5, in transition metals' compounds, were typically 10% off (4 crystals), and static ones under 20 were 4% off (85, mostly measured at room temperature)."}, "notes": ["In our tests on crystals that have gaps under 1.5 eV and no Pb or Bi, the electronic permittivity was up to 40% off.", "The indices and the reflectance, at normal incidence, hold well below the gap and above the vibrations, and the polarisability is by Clausius and Mossotti's relation.", "Tensors have x along a and y in the plane of a and b, and a Born tensor is that of the atom at its site's listed position, with a row for each direction of the field.", "The listed frequencies are harmonic, at Γ and transverse, with each degenerate set given once. Stability away from Γ wasn't calculated.", "The static permittivity is for a cell that keeps its shape, so it leaves out any part from a piezoelectric strain.", "The remaining notes are on the crystal's structure and ground state.", "r²SCAN puts Cu's and Ag's filled d levels too high, so such a compound's gap is typically 0.8 to 1.5 eV too narrow, and can close."], "caution": "Some of these results are doubtful; see the notes after them.", "values": {"static_permittivity": 9.21, "electronic_permittivity": 3.99, "ionic_permittivity": 5.22, "refractive_index": 2.0, "principal_refractive_indices": [1.998, 1.998, 1.998], "birefringence": 0.0, "reflectance_below_the_gap": 0.111, "electronic_polarisability_Å3_per_formula_unit": 15.8, "static_permittivity_tensor": [[9.21, 0, 0], [0, 9.21, 0], [0, 0, 9.21]], "electronic_permittivity_tensor": [[3.99, 0, 0], [0, 3.99, 0], [0, 0, 3.99]], "born_charges_e": [{"site": "Ag", "mean": 1.4, "tensor": [[1.41, 0, 0], [0, 1.4, 0], [0, 0, 1.4]]}, {"site": "Se", "mean": 3.49}, {"site": "O", "mean": -1.56, "tensor": [[-1.56, -0.42, -0.42], [-0.42, -1.56, -0.42], [-0.42, -0.42, -1.56]]}, {"site": "F", "mean": -1.46}], "infrared_active_frequencies_cm-1": [63, 127, 188, 378, 813], "permittivity_that_each_adds": [0.01, 3.6, 0.82, 0.45, 0.34], "other_optical_frequencies_cm-1": [31, 190, 354, 791], "highest_polar_longitudinal_frequency_cm-1": 849}, "structure": {"cell": {"a": 5.101}, "sites": [["Ag", "3c", 0, 0.5, 0.5], ["Se", "1a", 0, 0, 0], ["O", "4e", 0.1874, 0.1874, 0.1874], ["F", "1b", 0.5, 0.5, 0.5]], "relaxed_in": "r²SCAN", "starting_structure": "a calculated one, made by putting other elements into a structure from the Materials Project or the Crystallography Open Database and relaxing it with the learned potential PET-OMat"}, "ground_state": {"method": "r²SCAN", "program": "dft", "energy_above_hull_meV_per_atom": 18, "magnetic_order": "none"}, "notes_on_the_results": {"notes": ["The k-mesh may be coarse for the vibrations. It wasn't refined further, since a small error in their forces would change the static permittivity by under 4%.", "Of the 5.22 that the ions add to the mean permittivity, 3.60 comes from the vibration at 127 cm⁻¹ (kinetic energy 38% Ag, 31% Se and 26% O), 0.82 from that at 188 cm⁻¹ (88% F) and 0.45 from that at 378 cm⁻¹ (77% O and 23% Se). The polar vibrations' mean frequency, weighted by what each adds and taken over inverse squares, is 144 cm⁻¹.", "The lowest optical vibration's kinetic energy is 87% Ag and 13% O, and the highest one's 79% O and 21% Se."]}, "run_times": {"this_property": ["r²SCAN DFPT Γ-point phonons, permittivity and Born charges with their ground state (9 atoms, 108 k-points, further k-points of its own for the field's response): 62 s on 4 vCPUs (Intel Xeon)."]}}